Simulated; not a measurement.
{"formula": "CuFeF6", "space_group": "R-3", "property": "orbital make-up of the electronic states", "method": {"name": "r²SCAN+U (U = 3 eV on Cu and 2.5 eV on Fe), with Löwdin's projections of the states", "program": "our DFT code", "known_error": "In our tests on eleven compounds of Cr to Ni, VASP's U, which acts on other orbitals than our DFT code's, gave the d states 1 to 9 points more of the valence edge, in one made the lowest empty state another band's, and moved the d states' centre up by up to 0.4 eV and the anion's p down by up to 0.6 in the five where those were compared, while another choice of orbitals often changes a share by 10 to 60% of itself."}, "notes": ["Our DFT code projects the states on free atoms' orbitals, made orthogonal by Löwdin's method, and our own script averages over energy, so counts and shares are approximate.", "A shell's centre is the mean energy of the middle 80% of its filled states, over all its element's atoms, and its marks are the means around their 10% and 90% points. Its count includes its share of the bonds, so a formally empty shell has one too.", "What a shell has below the lowest energy that is counted, as in the 2s bands of N, O and F, is left out, so its count can be short.", "Energies are from the valence-band top, and states are counted down to −12 eV. A shell may have gaps between its marks, so its centre is a mean and needn't be a level. Weight in a distant band can pull a mark far out, and the centre too.", "The U lowers the filled states of the shell that it acts on and raises the empty ones, so these figures depend on its size.", "The shares of the highest filled and the lowest empty state are means over any states that are degenerate with them. Those within 0.3 eV can differ, since a flatter band nearby can outweigh that state.", "The rest of the states lies in shells that aren't named, such as most elements' outer s, or in no orbital, as between the atoms. Most metals' empty p shells aren't projected on, so their neighbours' counts and shares take in part of that weight.", "The remaining notes are on the crystal's structure and ground state.", "In our tests on five chlorides and bromides, the gap in r²SCAN with a U was up to 1.5 eV too narrow. We have tested no fluoride, whose gap may be several eV too narrow.", "r²SCAN+U can choose the wrong magnetic order, or give one to a crystal that really has none.", "Where Cu is beyond divalent, the gap and the moments can be false: r²SCAN with a U gave both to LaCuO₃, whose films are paramagnetic metals (Wang et al., arXiv:2504.07369, 2025)."], "structure": {"cell": {"a": 4.989, "c": 13.208}, "sites": [["Cu", "3a", 0, 0, 0], ["Fe", "3b", 0, 0, 0.5], ["F", "18f", 0.0037, 0.3858, 0.7494]], "relaxed_in": "r²SCAN+U (U = 3 eV on Cu and 2.5 eV on Fe)", "starting_structure": "a calculated one from the Alexandria database"}, "values": {"filled_shells": {"Cu 3d": {"electrons_per_atom": 8.7, "centre_eV": -4.72, "lower_mark_eV": -6.8, "upper_mark_eV": -1.7}, "Fe 3d": {"electrons_per_atom": 5.5, "centre_eV": -4.98, "lower_mark_eV": -6.4, "upper_mark_eV": -1.2}, "F 2p": {"electrons_per_atom": 5.6, "centre_eV": -2.09, "lower_mark_eV": -5.0, "upper_mark_eV": -0.7}}, "shares_within_0.3_eV_of_the_valence_band_top_percent": {"F 2p": 75, "Fe 3d": 21, "Cu 3d": 3, "the rest": 2}, "shares_within_0.3_eV_of_the_conduction_band_bottom_percent": {"Cu 3d": 61, "F 2p": 35, "Fe 3d": 1, "the rest": 4}, "shares_of_the_highest_filled_state_percent": {"F 2p": 75, "Fe 3d": 24, "the rest": 2}, "shares_of_the_lowest_empty_state_percent": {"Cu 3d": 63, "F 2p": 32, "the rest": 5}, "other_spins_edge_below_the_valence_band_top_eV": 0.55, "other_spins_edge_above_the_conduction_band_bottom_eV": 2.06, "top_and_bottom_have_opposite_spins": false}, "ground_state": {"method": "r²SCAN+U", "program": "our DFT code", "energy_above_hull_meV_per_atom": 0, "magnetic_order": "ferrimagnetic"}, "run_times": {"this_property": ["Our DFT code, r²SCAN+U single point with density of states (8 atoms, 6×6×6 k-mesh, 14×14×14 k-mesh for the density of states, spin-polarised): 26 s on 16 vCPUs (AMD EPYC)."]}}